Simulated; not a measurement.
{"formula": "TlCuOsO5", "space_group": "C2/c", "property": "relaxed structure and formation energy", "method": {"name": "r²SCAN", "program": "our DFT code", "known_error": "On oxides and halides in our tests, it missed measured formation enthalpies by 0.07 eV per atom and volumes by 1% on average. Its competing phases and elements may have used any of our builds. Put on one zero, their energies agreed within 0.13 meV per atom in nine of ten, but about one magnetic run in fifty ended in another state."}, "notes": ["The values with spin–orbit coupling rest on a further run, with no atom moved. All the others leave it out. In our tests on six compounds, our DFT code and VASP differed by 0.01 eV per atom on average in the coupling's effect on the formation energy.", "The hull is built from a list of measured and predicted phases of these elements, in the same method. Most of those were relaxed by a learned potential and then loosely by DFT, which in a few left the potential's cell as it was.", "In our tests the cohesive energies of 22 transition metals missed by 0.4 eV per atom on average, and a compound carries its elements' errors in proportion.", "Without spin–orbit coupling, which lowers free atoms of Tl, Pb, Bi and Po, the cohesive energy is too high.", "The states at the Fermi level are averaged over about 0.1 eV.", "A label such as O1 counts that element's sites, in the structure's order.", "The formation energy is relative to hcp Tl, fcc Cu, hcp Os and O₂ molecules.", "Our list of phases has no other structure of this formula, so none was compared.", "r²SCAN binds monovalent Cu in oxides too weakly against divalent Cu and the metal, by about 0.1 eV for each Cu atom in our test against measurement. So it makes Cu₂O unstable against CuO and Cu, though the real one is stable.", "r²SCAN puts Cu's and Ag's filled d levels too high, so such a compound's gap is typically 0.8 to 1.5 eV too narrow, and can close."], "values": {"formation_energy_eV_per_atom": -0.93, "energy_above_hull_meV_per_atom": 52, "cohesive_energy_eV_per_atom": 4.47, "band_gap_eV": 0.0, "states_at_fermi_level_per_eV_per_atom": 0.1, "unenhanced_sommerfeld_coefficient_mJ_per_K2_per_mol_of_atoms": 0.24, "density_g_per_cm3": 8.28, "volume_Å3_per_atom": 13.5, "magnetic_order": "none", "formation_energy_with_spin_orbit_eV_per_atom": -0.912, "band_gap_with_spin_orbit_eV": 0.0, "states_at_fermi_level_with_spin_orbit_per_eV_per_atom": 0.11, "dimensions_of_bonding": 3, "is_polar": false, "nearest_neighbours_Å": {"Os–O": 1.84, "Cu–O": 1.89, "Tl–O": 2.5}, "neighbours": {"Tl": "7 O (3 at 2.50, 2 at 2.60 and 2 at 2.66 Å)", "Cu": "4 O (2 at 1.89 and 2 at 1.94 Å) [CuO₄ tetrahedron, angles 91 to 117°]", "Os": "6 O (2 at 1.84, 2 at 1.90 and 2 at 1.91 Å) [OsO₆ octahedron, angles 87 to 93°]", "O1": "2 Os at 1.91 Å (148° apart) and 1 Tl at 2.50 Å", "O2": "1 Cu at 1.89 Å, 1 Os at 1.90 Å (Cu–O–Os 131°) and 2 Tl at 2.60 and 2.66 Å", "O3": "1 Os at 1.84 Å, 1 Cu at 1.94 Å (Os–O–Cu 145°) and 1 Tl at 2.50 Å"}, "shortest_distances_of_other_pairs_Å": {"Cu–Os": 3.44, "Tl–Cu": 3.44, "Tl–Os": 3.54, "Os–Os": 3.68, "Cu–Cu": 3.91, "Tl–Tl": 3.99}, "lowest_mixture_of_other_formulas": [{"formula": "Tl2OsO5", "space_group": "P6_3/m", "share_of_atoms": 0.4, "formation_energy_eV_per_atom": -1.019, "structure_is_by_analogy": true}, {"formula": "CuO", "space_group": "C2/c", "share_of_atoms": 0.25, "formation_energy_eV_per_atom": -0.771, "structure_is_from": "the Materials Project"}, {"formula": "TlOs2O6", "space_group": "R-3m", "share_of_atoms": 0.225, "formation_energy_eV_per_atom": -1.128, "structure_is_by_analogy": true}, {"formula": "OsO4", "space_group": "C2/c", "share_of_atoms": 0.125, "formation_energy_eV_per_atom": -1.023, "structure_is_from": "the Materials Project"}], "energy_above_that_mixture_meV_per_atom": 52}, "structure": {"cell": {"a": 7.047, "b": 9.376, "c": 7.355, "beta": 117.29}, "sites": [["Tl", "4e", 0, 0.3231, 0.25], ["Cu", "4e", 0, 0.69, 0.25], ["Os", "4a", 0, 0, 0], ["O", "4e", 0, 0.0563, 0.25], ["O", "8f", 0.0767, 0.1909, 0.5877], ["O", "8f", 0.2147, 0.4548, 0.8923]], "relaxed_in": "r²SCAN", "before_relaxation": {"source": "a calculated one from the Alexandria database", "space_group": "C2/c", "cell": {"a": 7.191, "b": 9.492, "c": 7.458, "beta": 117.64}, "sites": [["Tl", "4e", 0, 0.3231, 0.25], ["Cu", "4e", 0, 0.6896, 0.25], ["Os", "4a", 0, 0, 0], ["O", "4e", 0, 0.0554, 0.25], ["O", "8f", 0.0745, 0.191, 0.5872], ["O", "8f", 0.2155, 0.4551, 0.8894]]}}, "notes_on_the_results": {"notes": ["DFT reaches this structure both by itself and after a learned potential has taken the relaxation's first steps. No distortion of lower symmetry was looked for, except any that an order of spins or orbitals brings, so the crystal may be unstable against one.", "Through its 7 O, Tl shares edges with 2 Tl, 1 Cu and 4 Os, and corners with 4 Cu. Through its 4 O, Cu shares an edge with 1 Tl, and corners with 4 Tl and 4 Os. Through its 6 O, Os shares edges with 4 Tl, and corners with 4 Cu and 2 Os (Os–O–Os 148°).", "No lower state came from starting with parallel or opposed spins.", "It has no gap, as the valence and conduction bands overlap, by at least 0.43 eV.", "With spin–orbit coupling it has no gap, as the valence and conduction bands overlap by at least 0.36 eV. Without it there is none, as they overlap by at least 0.43 eV. The two overlaps come from different k-points, so a change in them needn't all be the coupling's."]}, "run_times": {"relaxation_and_ground_state": ["The learned potential PET-MAD, first guess at the structure, which DFT may not use (16 atoms): 11 s on 4 vCPUs (Intel Xeon).", "Our DFT code, r²SCAN single point, 7 runs (16 atoms): from 14 s (84 k-points, light settings) to 36 s (48 k-points, spin-polarised) on 4 vCPUs (Intel Xeon), summing to 2.7 min.", "Our DFT code, r²SCAN single point, 15 runs: from 8 s (16 atoms, 84 k-points, spin-polarised, light settings) to 43 s (32 atoms, 48 k-points, spin-polarised, light settings) on 16 vCPUs (Intel Xeon), summing to 5.2 min.", "Our DFT code, r²SCAN relaxation, 3 runs (16 atoms): from 11 s (84 k-points, 5 steps) to 42 s (192 k-points, 10 steps) on 16 vCPUs (Intel Xeon), summing to 76 s.", "Our DFT code, r²SCAN single point with band energies, 3 runs (16 atoms, 240 k-points): from 13 s (bands at 27 k-points) to 29 s (bands at 336 k-points) on 16 vCPUs (Intel Xeon), summing to 58 s.", "Our DFT code, r²SCAN single point with density of states (16 atoms, 84 k-points, 672-point k-mesh for the density of states): 17 s on 16 vCPUs (Intel Xeon).", "Our DFT code, r²SCAN+SOC single point with density of states (16 atoms, 84 k-points, 672-point k-mesh for the density of states): 66 s on 16 vCPUs (Intel Xeon).", "Our DFT code, r²SCAN+SOC single point with band energies (16 atoms, 84 k-points, bands at 13 k-points): 26 s on 16 vCPUs (Intel Xeon).", "Together these used 2.7 vCPU-hours."]}}